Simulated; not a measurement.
{"formula": "AgFe(SeO3)2", "space_group": "Pna2_1", "property": "magnetocrystalline anisotropy and orbital moments", "method": {"name": "r²SCAN with spin–orbit coupling, in the projected form, by second variation, without the spins' canting", "program": "dft", "known_error": "On insulators with first-row d³ or high-spin d⁵ ions in our tests, it missed the measured anisotropy by up to 0.35 meV per magnetic atom. On eight of those in the DFT code, second variation missed by up to 0.13 meV, which was half of that crystal's measured value, and gave the wrong sign for one with a tiny anisotropy. r²SCAN has no unique form for spins that can tilt. On 60 random magnets with small cells, in the DFT code but with older PAW data and coarser k-meshes, the spin–orbit part in its multicollinear form, which we trust less, differed from the projected form's by a median of 21%, and had the other sign for 6."}, "notes": ["These values belong to the calculated collinear order, which may well not be the real one, and another order would have others.", "The anisotropy is for 0 K, and includes the dipolar energy. We haven't tested the orbital moments against measurements.", "An element's sites are numbered as they come in the structure.", "The remaining notes are on the crystal's structure and ground state.", "In our tests on oxides, the gap in r²SCAN with a U missed measured ones by 0.5 eV on average, and was about as often too wide as too narrow.", "r²SCAN+U can choose the wrong magnetic order, or give one to a crystal that really has none."], "caution": "Some of these results are doubtful; see the notes after them.", "values": {"anisotropy_constant_MJ_per_m3": 0.031, "anisotropy_energy_meV_per_magnetic_atom": 0.028, "easy_axis": "b", "hard_axis": "c", "direction_is_clear_of_the_known_error": false, "orbital_moments_μB": {"spins along b": {"Fe": 0.017}, "spins along a": {"Fe": 0.017}}}, "structure": {"cell": {"a": 13.939, "b": 5.279, "c": 7.684}, "sites": [["Ag", "4a", 0.1202, 0.1247, 0], ["Fe", "4a", 0.1263, 0.7949, 0.4857], ["Se", "4a", 0.0276, 0.3071, 0.6689], ["Se", "4a", 0.2218, 0.2763, 0.3058], ["O", "4a", 0.0109, 0.5821, 0.5554], ["O", "4a", 0.037, 0.0953, 0.5004], ["O", "4a", 0.0869, 0.7585, 0.2314], ["O", "4a", 0.164, 0.8396, 0.7403], ["O", "4a", 0.2145, 0.4895, 0.4752], ["O", "4a", 0.2396, 1.0012, 0.4145]], "relaxed_in": "r²SCAN+U (U = 2.5 eV on Fe)", "starting_structure": "a measured one from the Crystallography Open Database"}, "ground_state": {"method": "r²SCAN+U", "program": "dft", "energy_above_hull_meV_per_atom": 0, "magnetic_order": "antiferromagnetic"}, "notes_on_the_results": {"notes": ["In the calculated order, spins are parallel out to 5.28 Å, and opposed in all of the Fe–Fe pairs at 5.64 Å and in all at 5.80 Å. The real crystal's pattern can be another.", "Spin–orbit coupling is added to the collinear state by second variation. In r²SCAN the spin moments within atomic spheres are Fe ±3.93, O1 ±0.08, O2 ±0.09, O3 ±0.07, O4 ±0.07, O5 ±0.08, O6 ±0.10 μB. This calculation leaves out the U, so its moments and gap differ from the ground state's. Without spin–orbit coupling, and on a rough k-mesh, the gap is about 1.6 eV.", "The easiest direction comes out as b. Spins along a cost 0.0276 meV per magnetic atom more, and along c, the hardest, 0.0968. The barrier between the first two is K = 0.0313 MJ/m³. K is less than semilocal functionals usually miss by in an insulator, so which direction is easier isn't settled.", "In meV per magnetic atom, the energy along a less that along b is made of +0.0100 from spin–orbit coupling in second variation and +0.0176 from the dipolar fields between the atoms (without a sample's shape). Half the change in each element's spin–orbit energy is Ag +0.0094, Fe −0.0060, Se +0.0047, O +0.0017. That splits what two elements cause together equally between them, and would add up to the first part if second order were exact.", "Orbital moments are means over a site's atoms, projected on orthogonalised (Löwdin) atomic orbitals, in second variation, and positive where parallel to the atom's spin.", "The dipolar part is summed over the spin density of the run without spin–orbit coupling. It leaves out each atom's field on itself, taking an atom to be all the points that lie nearest to it. With touching spheres as the atoms, it would be +0.0194 meV per magnetic atom, in place of +0.0176.", "In its projected form, r²SCAN sees the spin density only along the direction that is being tested, so a tilt of the spins away from that direction has no exchange field. Symmetry lets the spins cant when they lie along some of these directions. The projected form leaves out the energy of that canting, which can exceed the whole anisotropy, and reverse its sign. Second variation in the multicollinear form, which includes canting but can also give an ion a false anisotropy, above all one of spin ½, would make the whole energy along a less that along b −0.0019 meV per magnetic atom, in place of +0.0276, and a the easiest direction.", "The finest k-mesh has 240 points, with a smearing of 0.05 eV. The directions are compared by their free energies at that smearing. The PAW data and the cutoff, of 594 eV, are the defaults of the DFT code."]}, "run_times": {"this_property": ["r²SCAN single point (40 atoms, 30 k-points, spin-polarised): 63 s on 8 vCPUs (Intel Xeon).", "NumPy and SciPy, dipolar sum over the spin density: 41 s on 8 vCPUs (Intel Xeon).", "r²SCAN single point with force-theorem magnetic anisotropy, continued from the converged state, 3 runs (40 atoms, 30 k-points, spin-polarised): from 3.1 min to 14 min (240-point k-mesh for the non-self-consistent bands) on 8 vCPUs (Intel Xeon), summing to 28 min.", "Together these used 4.0 vCPU-hours."]}}